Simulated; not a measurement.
{"formula": "NbNi12Zn3", "space_group": "P4/mmm", "property": "electric field gradients and quadrupole couplings", "method": {"name": "r²SCAN", "program": "our DFT code", "known_error": "In our tests on 74 crystals, none a known magnet or with a U, 83 quadrupole couplings lay typically 10% from the measured ones, but small ones can be far off, and in four salts with nearly degenerate d orbitals Fe's Mössbauer splittings were mostly 1.6 to 3 times too large."}, "notes": ["The gradients are for atoms at rest. Vzz is the tensor's principal value of largest size. A coupling is the size of eQVzz/h, for the isotope's tabulated quadrupole moment Q (Stone, IAEA, INDC(NDS)-0833, 2021). A site's number counts its element's sites in the structure's order.", "The gradients are those of the magnetic state, whose order, uneven filling of the orbitals or slight distortion can give a site a gradient or an asymmetry that the structure's symmetry forbids. Where it makes a site's atoms differ, the largest is given. An NQR line leaves out the hyperfine field of that order, which would split it.", "The remaining notes are on the crystal's structure and ground state.", "r²SCAN can give a metal moments that are too large, or that the real one lacks, and can choose the wrong order."], "caution": "Some of these results are doubtful; see the notes after them.", "structure": {"cell": {"a": 3.576, "c": 14.098}, "sites": [["Nb", "1a", 0, 0, 0], ["Ni", "1c", 0.5, 0.5, 0], ["Ni", "1d", 0.5, 0.5, 0.5], ["Ni", "2h", 0.5, 0.5, 0.2532], ["Ni", "4i", 0, 0.5, 0.1292], ["Ni", "4i", 0, 0.5, 0.3766], ["Zn", "1b", 0, 0, 0.5], ["Zn", "2g", 0, 0, 0.2546]], "relaxed_in": "r²SCAN", "starting_structure": "a calculated one from the Alexandria database"}, "values": {"sites": {"Nb": {"Vzz_1e21_V_per_m2": 0.66, "asymmetry": 0.0, "Vzz_axis": "along c", "isotope": "93Nb", "quadrupole_coupling_size_MHz": 5.11, "highest_NQR_line_MHz": 0.852}, "Ni1": {"Vzz_1e21_V_per_m2": -4.67, "asymmetry": 0.0, "isotope": "61Ni", "quadrupole_coupling_size_MHz": 18.3, "highest_NQR_line_MHz": 9.15}, "Ni2": {"Vzz_1e21_V_per_m2": -0.64, "asymmetry": 0.0, "isotope": "61Ni", "quadrupole_coupling_size_MHz": 2.52, "highest_NQR_line_MHz": 1.26}, "Ni3": {"Vzz_1e21_V_per_m2": 0.93, "asymmetry": 0.0, "isotope": "61Ni", "quadrupole_coupling_size_MHz": 3.65, "highest_NQR_line_MHz": 1.82}, "Ni4": {"Vzz_1e21_V_per_m2": -1.88, "asymmetry": 0.0, "isotope": "61Ni", "quadrupole_coupling_size_MHz": 7.38, "highest_NQR_line_MHz": 3.69}, "Ni5": {"Vzz_1e21_V_per_m2": -0.46, "asymmetry": 0.33, "isotope": "61Ni", "quadrupole_coupling_size_MHz": 1.79, "highest_NQR_line_MHz": 0.912}, "Zn1": {"Vzz_1e21_V_per_m2": 0.11, "asymmetry": 0.0, "isotope": "67Zn", "quadrupole_coupling_size_MHz": 0.321, "highest_NQR_line_MHz": 0.096}, "Zn2": {"Vzz_1e21_V_per_m2": 0.2, "asymmetry": 0.0, "isotope": "67Zn", "quadrupole_coupling_size_MHz": 0.595, "highest_NQR_line_MHz": 0.178}}}, "ground_state": {"method": "r²SCAN", "program": "our DFT code", "energy_above_hull_meV_per_atom": 14, "magnetic_order": "ferromagnetic", "kind_of_order_is_decided_in_this_method": false}, "notes_on_the_results": {"notes": ["By Löwdin's projections, Nb's d orbitals hold 4.50 electrons, and dxy + dx²−y² − (dxz + dyz)/2 − dz² is +0.01, with z along the axis of Vzz. These counts move charge from anions to cations, so they compare only between sites with like neighbours, and to about 0.03 electron. A positive imbalance makes Vzz more positive, but uneven p orbitals, which aren't counted, often outweigh it.", "The gradient at Ni1, Ni2, Ni3, Ni4 and Ni5 is less sure than the known error says. In our repeats of gradients over 0.3 × 10²¹ V/m² that passed our other checks, our DFT code's and VASP's sizes differed by over a quarter at 17 of 48 sites of Ni and 12 of 44 of Ir, against 4% of all others.", "At Ni1, Ni2, Ni3, Ni4, Ni5, Zn1 and Zn2, a coarser mesh of k-points may change the gradient by up to a quarter, or by 0.04 × 10²¹ V/m² where it is small.", "The remaining notes are on the crystal's structure and ground state.", "The magnetic order is undecided, since the lowest states are too close to rank with confidence."]}, "run_times": {"this_property": ["Our DFT code, r²SCAN single point with electric field gradients, 2 runs (16 atoms, spin-polarised): 60 s (484 k-points) and 65 s (972 k-points) on 16 vCPUs (AMD EPYC).", "Our DFT code, r²SCAN single point (16 atoms, 1,352 k-points, spin-polarised): 97 s on 16 vCPUs (AMD EPYC).", "Together these used 59 vCPU-minutes."]}}